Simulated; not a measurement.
{"material": "amorphous In₇₀Si₃₀ oxide", "nominal_atomic_percent": {"In": 26.42, "O": 62.26, "Si": 11.32}, "how_its_cells_were_made": "The learned potential PET-MAD-S 1.6 cooled 6 melts of about 98 atoms (starting temperature 3400 to 4000 K) at 74 to 87 K/ps, with its pressure corrected to DFT's, to 45% of their starting temperature, and then to 300 K in a few ps. VASP, in r²SCAN+rVV10 without spin, then relaxed each glass's atoms and volume at 0 K. Springs kept the hot anions from pairing. So fast a quench leaves more disorder than a real glass has, and the composition may really crystallise or unmix.", "cell": "Number 2 of 6. One cell's values scatter about the glass's.", "atoms_in_the_cell": {"In": 26, "O": 61, "Si": 11}, "structure": {"method": "A learned potential's quench, last relaxed in r²SCAN+rVV10 by our DFT code.", "cubic_cell_side_angstrom": 10.745, "positions_angstrom": {"In": [[2.72, 8.3, 7.44], [2.41, 10.0, 0.12], [4.38, 1.65, 2.77], [10.58, 1.49, 2.45], [9.66, 3.35, 6.71], [8.29, 9.97, 0.48], [2.32, 9.77, 4.43], [4.97, 5.21, 7.99], [10.58, 0.59, 8.64], [4.36, 7.05, 5.14], [7.31, 3.58, 1.7], [6.79, 1.51, 7.38], [10.7, 7.61, 9.68], [6.13, 6.56, 2.45], [4.82, 9.3, 2.15], [6.91, 4.56, 5.36], [0.32, 6.95, 5.2], [1.4, 1.74, 5.65], [5.6, 0.53, 10.47], [5.89, 8.72, 8.42], [9.12, 9.18, 3.58], [3.41, 6.85, 10.38], [3.62, 0.61, 7.92], [10.64, 4.62, 0.03], [5.83, 9.96, 5.15], [8.73, 8.98, 7.18]], "O": [[7.09, 10.06, 9.48], [4.32, 4.96, 10.18], [8.47, 5.07, 6.75], [9.4, 0.9, 10.32], [9.47, 5.84, 9.11], [0.67, 8.76, 0.68], [2.96, 2.37, 6.88], [2.56, 9.09, 2.31], [0.83, 6.94, 7.3], [5.31, 3.54, 6.41], [2.06, 6.66, 1.69], [10.46, 1.4, 6.83], [4.84, 7.54, 1.03], [7.09, 1.97, 0.17], [8.15, 7.68, 2.46], [4.5, 7.22, 8.65], [0.58, 2.92, 9.83], [7.47, 5.75, 0.96], [2.84, 4.3, 1.57], [1.01, 0.55, 4.0], [9.93, 5.49, 4.25], [7.06, 10.15, 6.89], [1.42, 5.72, 9.55], [6.5, 10.29, 1.48], [10.23, 9.32, 8.51], [3.46, 2.57, 4.41], [2.99, 5.53, 7.33], [8.91, 3.52, 0.21], [0.38, 8.12, 3.34], [2.38, 7.81, 5.24], [3.2, 2.61, 10.41], [4.66, 8.79, 6.53], [1.84, 0.72, 9.33], [8.76, 8.01, 10.68], [5.13, 3.19, 1.39], [6.85, 4.99, 8.79], [5.04, 1.03, 6.09], [7.64, 7.39, 7.93], [8.62, 2.25, 2.99], [5.66, 8.17, 3.84], [2.08, 8.32, 9.46], [4.18, 9.94, 9.38], [4.11, 5.91, 3.34], [6.17, 2.07, 3.68], [3.98, 0.36, 1.12], [0.65, 4.25, 7.31], [1.66, 5.11, 3.83], [0.12, 3.65, 2.22], [2.25, 10.32, 6.59], [10.18, 6.29, 1.12], [7.86, 2.43, 5.6], [0.07, 3.12, 4.78], [4.24, 10.5, 3.85], [1.37, 1.17, 1.03], [5.26, 1.67, 8.73], [7.72, 10.74, 4.34], [9.59, 10.44, 2.07], [5.78, 6.09, 6.16], [6.86, 4.82, 3.36], [9.57, 8.43, 5.43], [8.4, 2.39, 8.45]], "Si": [[2.72, 5.48, 2.66], [7.63, 1.62, 4.12], [3.96, 3.79, 0.47], [0.17, 4.34, 3.7], [1.47, 5.48, 7.88], [1.28, 8.09, 2.02], [8.09, 5.82, 8.22], [1.71, 1.99, 10.43], [8.45, 2.24, 10.09], [8.65, 6.87, 1.12], [4.24, 2.47, 5.83]]}}, "density": {"method": "The volume that VASP's r²SCAN+rVV10 gave after the learned potential's quench.", "known_error": "It was 4% from the measured density (root mean square) in 45 oxide glasses and dense films.", "g_per_cm3": 5.72}, "thermal_conductivity": {"method": "Calculated by the harmonic theory of Allen and Feldman, in r²SCAN+rVV10 without spin, by our plane-wave PAW DFT code. That relaxed the cell's atoms again at its volume, to 0.003 eV/Å, and found its force constants by perturbation theory, at 500 eV and Γ. They were interpolated to 4×4×4 wavevectors, with the long-ranged forces of the Born charges. A mode's diffusivity sums its couplings to the others by the heat flux, and we gave that sum's delta function a Gaussian's standard deviation of 1.2 meV, which is four spacings of the lower half of the modes. The modes have Bose–Einstein statistics, and the structure is frozen at every temperature. Anharmonicity, the long free paths of sound waves, any electrons' heat and a film's interfaces are left out.", "known_error": "It usually reads low, and it failed its check on films. For about 55 bulk oxide glasses at room temperature, it gave a median 0.8 of the measured value, and 0.65 to 1.1 for eight in ten. About a quarter of those were measured as diffusivities, which we multiplied by our own heat capacities. For 19 oxide and nitride films the median was 0.8 too, but that range was 0.5 to 1.6, and it predicted the changes between one laboratory's films no better than assuming none. In–Zn and In–Ga–Zn oxides read 0.45 to 0.75, and no oxide of Hf or Zr could be checked. Other temperatures are nearly unchecked, and the cold values can be much lower still, as Si₃N₄'s was at 100 K.", "at_300_k_w_per_m_k": 0.685, "along_x_y_and_z_at_300_k_w_per_m_k": [0.688, 0.686, 0.681], "by_temperature_w_per_m_k": {"100 K": 0.397, "150 K": 0.516, "200 K": 0.594, "250 K": 0.648, "300 K": 0.685, "400 K": 0.731, "500 K": 0.757, "600 K": 0.773}}, "dielectric_response": {"method": "Perturbation theory in r²SCAN+rVV10 by our DFT code, on a shifted 2×2×2 mesh, with the ions' part from the harmonic modes at Γ. One soft mode can dominate that part in a cell.", "known_error": "These weren't themselves checked against measurements. In 356 oxide cells both constants were a median 2% above those of a method in VASP, whose static constant erred by about 25% against measured oxides. That one was 1.6 to 1.8 times too high for five of nine films with much La or Zr, and only 0.4 to 0.6 of the four highest measured constants, those of Nb₂O₅, SrTa₂O₆, LaLuO₃ and a bismuth borate.", "electronic_dielectric_constant": 3.75, "static_dielectric_constant": 13.1, "mean_born_charges_e": {"In": 3.27, "O": -1.98, "Si": 3.24}}, "run_times": ["r²SCAN+rVV10 relaxation, perturbation theory with a field and Allen–Feldman sums in our DFT code (98 atoms): 477 s on 16 vCPUs (AMD EPYC)."]}